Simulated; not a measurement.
{"formula": "BiCuOSe", "space_group": "P4/nmm", "property": "relaxed structure and ground state", "method": {"name": "BLYP", "program": "dft", "in_general": "The crystal is relaxed with density functional theory in a plane-wave PAW code, using BLYP, a GGA functional, with spin. DFT starts from a learned potential's guess (PET-MAD or PET-OMat) where that lies near the starting structure, and from the starting structure too where the guess goes far. A few collinear magnetic orders are tried wherever a moment survives, and the relaxation keeps the starting symmetry unless such an order lowers it. All this is at 0 K, for perfectly ordered crystals, without zero-point energy, spin–orbit coupling, a Hubbard U or long-range dispersion forces.", "caveats": ["Spin–orbit coupling, which is left out, may narrow or close this gap. In our tests on 266 insulators with bismuth, pooled over methods from PBE and r²SCAN to hybrids and G₀W₀, it took 0.45 eV off the gap in the median, and up to 1.7."]}, "structure": {"origin_choice": 2, "cell": {"a": 4.023, "c": 9.449}, "sites": [["Bi", "2c", 0.25, 0.25, 0.3655], ["Cu", "2a", 0.75, 0.25, 0], ["O", "2b", 0.75, 0.25, 0.5], ["Se", "2c", 0.25, 0.25, 0.8292]], "relaxed_in": "BLYP", "starting_structure": "a calculated one from the Materials Project", "before_relaxation": {"space_group": "P4/nmm", "origin_choice": 2, "cell": {"a": 3.95, "c": 9.068}, "sites": [["Bi", "2c", 0.25, 0.25, 0.3602], ["Cu", "2a", 0.75, 0.25, 0], ["O", "2b", 0.75, 0.25, 0.5], ["Se", "2c", 0.25, 0.25, 0.8272]]}}, "values": {"volume_Å3_per_atom": 19.11, "density_g_per_cm3": 7.98, "formation_energy_eV_per_atom": -0.596, "band_gap_eV": 0.05, "least_direct_gap_eV": 0.08, "magnetic_order": "none"}, "notes_on_the_results": {"notes": ["Relaxed BiCuOSe: space group P4/nmm, 8 atoms in the primitive cell, 19.11 Å³ per atom, 7.98 g/cm³", "Neighbours: Bi has 4 O at 2.38 Å and 4 Se at 3.39 Å. Cu has 4 Se at 2.58 Å and 4 Cu at 2.84 Å [CuSe₄ tetrahedron, angles 103 to 113°]. O has 4 Bi at 2.38 Å. Se has 4 Cu at 2.58 Å and 4 Bi at 3.39 Å. The shortest Bi–Bi distance is 3.81 Å and Bi–Cu 4.00 Å.", "The strongest bonds, judged by their lengths, form layers, but the longer bonds between those, of which the shortest is Bi–Se at 3.39 Å, add up to enough for the network to count as three-dimensional. They wouldn't if all were about 0.1 Å longer, so calling it three-dimensional says little about how firmly the layers hold.", "Formation energy: −0.596 eV per atom, from rhombohedral Bi (space group R-3m), fcc Cu (space group Fm-3m), O₂ molecules and trigonal Se (space group P3_121).", "Magnetism: no moments. No lower state came from starting with parallel spins.", "Band gap (BLYP): 0.05 eV, indirect, from a point near k = (0.28, 0, 0.5) to Z. The least direct gap is 0.08 eV, at Z. Spin–orbit coupling, which is left out, may narrow or close this gap. In our tests on 266 insulators with bismuth, pooled over methods from PBE and r²SCAN to hybrids and G₀W₀, it took 0.45 eV off the gap in the median, and up to 1.7. Here k is in the reciprocal axes of the conventional cell."]}, "run_times": {"this_calculation": ["BLYP single point, 4 runs (8 atoms): from 4 s (216 k-points, light settings) to 10 s (216 k-points, spin-polarised, light settings) on 4 vCPUs (AMD EPYC), summing to 30 s.", "BLYP relaxation, 3 runs (8 atoms): from 15 s (128 k-points, 7 steps) to 25 s (576 k-points, 4 steps) on 4 vCPUs (AMD EPYC), summing to 56 s.", "BLYP single point with band energies, 3 runs (8 atoms, 294 k-points): from 9 s (bands at 10 k-points) to 14 s (bands at 149 k-points) on 4 vCPUs (AMD EPYC), summing to 34 s.", "Together these used 8.0 vCPU-minutes."]}}